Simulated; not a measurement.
{"formula": "GeS", "space_group": "Cmcm", "property": "effective masses", "method": {"name": "r²SCAN+rVV10 without spin–orbit coupling or phonons, as the bare bands' conductivity masses, averaged over each edge's carriers at 300 K", "program": "The DFT code and BoltzTraP2 26.3.1", "known_error": "In our tests against HSE06 with spin–orbit coupling, r²SCAN's mean masses were 8% off for the electrons of 12 semiconductors and 13% off for the holes of nine, which were mostly too light."}, "notes": ["The layers lie in the ac plane.", "A carrier's mass is the harmonic mean over directions.", "The distance to the next band is the least at one k-point, among the states within 0.1 eV of the edge.", "Coordinates of k are in the reciprocal axes of the conventional cell."], "caution": "The crystal's structure or ground state is in some doubt; see the notes after the results.", "structure": {"cell": {"a": 3.854, "b": 10.839, "c": 3.841}, "sites": [["Ge", "4c", 0, 0.1351, 0.25], ["S", "4c", 0, 0.3523, 0.25]], "relaxed_in": "r²SCAN+rVV10", "starting_structure": "a calculated one from the Alexandria database"}, "values": {"electron_mass_mₑ": 0.25, "electron_masses_by_direction_mₑ": {"along b": 0.096, "along c": 1.1, "along a": 2.1}, "electron_mass_within_layers_mₑ": 1.4, "electron_density_of_states_mass_mₑ": 0.66, "effective_density_of_conduction_states_at_300_K_per_cm3": 1.3e+19, "conduction_bottom_at": "zone-boundary point k = (0, 1, 0)", "distance_to_the_next_conduction_band_eV": 2.46, "hole_mass_mₑ": 0.15, "hole_masses_by_direction_mₑ": {"along a": 0.099, "along c": 0.13, "along b": 0.54}, "hole_mass_within_layers_mₑ": 0.11, "hole_density_of_states_mass_mₑ": 0.28, "effective_density_of_valence_states_at_300_K_per_cm3": 3.8e+18, "valence_top_at": "near k = (0, 1, 0.34)", "distance_to_the_next_valence_band_eV": 1.01}, "measured": ["Measured on GeS (orthorhombic layered, Pnma): hole mass 2.44 m_e (along c, 77 K, ARPES).", "Measured on GeS (orthorhombic layered, Pnma): hole mass 1.59 m_e (along b, 77 K, ARPES)."], "ground_state": {"method": "r²SCAN+rVV10", "program": "dft", "energy_above_hull_meV_per_atom": 88, "magnetic_order": "none"}, "notes_on_the_results": {"notes": ["The remaining notes are on the crystal's structure and ground state.", "Another structure of this formula, a measured one (COD 2107064) in space group Pnma, lies 68 meV per atom below the crystal.", "At its size, the gap in r²SCAN+rVV10 is typically 20 to 40% too narrow, by our tests, and can be under half the real one."]}, "run_times": {"this_property": ["r²SCAN+rVV10 single point with band energies, 6 runs (4 atoms, 256 k-points): from 6 s (bands at 1 k-point) to 12 s (bands at 320 k-points) on 4 vCPUs (AMD EPYC), summing to 58 s.", "BoltzTraP2, band interpolation and Boltzmann transport (4 atoms, 2 bands, 628 irreducible k-points): 7 s on 4 vCPUs (Intel Xeon).", "Together these used 4.3 vCPU-minutes."]}}